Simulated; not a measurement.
{"formula": "Ca3MnNb3N8", "space_group": "R-3m", "property": "magnetic ground state among collinear orders", "method": {"name": "r²SCAN", "program": "dft", "known_error": "On metals of V to Ni other than oxides and halides in our tests, it told rightly whether a magnet has a net moment or is an antiferromagnet in 82 of 96, made strong magnets' net moments 14% too large on average, and gave moments to 13 of 22 that have no magnetic order. Its competing phases and elements may have used any of our builds. Put on one zero, their energies agreed within 0.13 meV per atom in nine of ten, but about one magnetic run in fifty ended in another state."}, "notes": ["The moments are spins alone, and a site's is that within a sphere whose radius is about 0.4 of its atom's shortest bond.", "Plain r²SCAN's moments in the antiferromagnetic metals that we tested were about right where the measured ones are large, but 1 to 2 μB too high where those are about 2 μB or less. Plain r²SCAN also gives moments, small or large, to many metals that have no magnetic order."], "caution": "Some of these results are doubtful; see the notes after them.", "values": {"magnetic_order": "antiferromagnetic", "kind_of_order_is_decided_in_this_method": true, "net_moment_μB_per_formula_unit": 0.0, "site_moments_μB": {"Mn": [2.69, -2.69]}, "list_of_orders": [{"order": "the ground state's order (spins opposed in none of the Mn–Mn pairs at 6.21 Å and all at 6.62 Å)", "energy_meV_per_magnetic_atom": -6.3}, {"order": "parallel spins", "energy_meV_per_magnetic_atom": 0}, {"order": "spins opposed in 2/3 of the Mn–Mn pairs at 6.21 Å and 1/3 at 6.62 Å", "energy_meV_per_magnetic_atom": 0.1}, {"order": "spins opposed in 2/3 of the Mn–Mn pairs at 6.21 Å and 2/3 at 6.62 Å", "energy_meV_per_magnetic_atom": 1.8}]}, "structure": {"cell": {"a": 6.207, "c": 16.686}, "sites": [["Ca", "9d", 0.5, 0, 0.5], ["Mn", "3a", 0, 0, 0], ["Nb", "9e", 0.5, 0, 0], ["N", "6c", 0, 0, 0.2616], ["N", "18h", 0.1633, 0.8367, 0.0656]], "relaxed_in": "r²SCAN", "starting_structure": "a calculated one from the Alexandria database"}, "ground_state": {"method": "r²SCAN", "program": "dft", "energy_above_hull_meV_per_atom": 62}, "notes_on_the_results": {"notes": ["By their coarse meshes of k-points, the list's energies can be several meV off.", "Spins are parallel out to 6.21 Å, and opposed in all of the Mn–Mn pairs at 6.62 Å and in all at 9.07 Å. The spins form alternating (001) layers, 5.6 Å apart. With its spins parallel, the net moment is 2.94 μB per formula unit, which counts the spin outside the spheres too.", "This is the lowest state found from 11 collinear starts. The list's distances and energies, per Mn, are from rougher runs with fewer k-points, on the structure relaxed from parallel spins. With the full k-points, and relaxed only where that promised a gain, this state lies 5.9 meV per Mn below parallel spins. Relaxing this order promised next to no gain, so its structure is the one to which the parallel start relaxed. The list leaves out the state without moments, which lies at +1971.", "The ground state's Fermi level lies about 0.8 eV above a gap of about 0.3 eV, with 2 electrons between them for every 30 atoms.", "Without a U, r²SCAN may turn an insulating nitride with moments into a metal: in our tests HSE06 opened a gap of over 0.3 eV in 12 of 40 such metals."]}}